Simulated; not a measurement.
{"property": "capture of carriers at a defect's level", "host": "α-Al₂O₃", "formula": "Al2O3", "space_group": "R-3c", "defect": "Ca on a site of Al next to an interstitial Cu", "symbol": "Ca_Al–Cu_i", "level": "(+2/+1)", "method": "Every value is calculated by DFT, and not measured, in our plane-wave PAW DFT code. Each is under its method's name: the screened hybrid HSE06; DD-r²SCAN, which is r²SCAN with a share of 1/ε∞ = 0.322 of unscreened exact exchange; the middle-range hybrid HISS; or plain r²SCAN, whose gap is too narrow. The cell has 190 sites, on r²SCAN's lattice, with one mean-value k-point and smooth cutoffs centred on 510 eV (HSE06 and HISS) and 540 eV (DD-r²SCAN and r²SCAN). Each charge's start came from a search of many sites, shapes and spins in r²SCAN and HSE06, on an earlier build. HSE06 relaxed those starts. To find two states that a downhill path joins, one charge's structure is then given the other charge and relaxed. Each method relaxed both states at those spins, and followed each along the line through the minima, with closed shells kept unpolarised. Lower electronic states were searched for at both minima's structures, and not at the other points. The points take a looser SCF tolerance than the default, which moved a test's energy by under 0.2 meV. Where the carrier leaves its orbital on the defect, the difference of the two curves is extended as a straight line. Levels have Kumagai and Oba's correction (Phys. Rev. B 89, 195205), and count from that method's own band edges. The ions beyond the cell are added, as a second vibration that a point charge displaces, to the relaxation energies, Huang–Rhys factors, light, barriers and cross-sections. Cross-sections follow Alkauskas, Yan and Van de Walle (Phys. Rev. B 90, 075202), on each method's anharmonic curves. All take HSE06's electron–phonon coupling with the bands within 26 meV of the edge, uncorrected for the cell's charge, and a point charge's Sommerfeld factor at HSE06's harmonic mean mass. That analysis is by our own code. There is no spin–orbit coupling, dispersion term, vibrational entropy or narrowing of the gap by vibrations.", "lab_check": {"result": "This kind missed most of the marks that were set before it was compared with measurements. Only its levels passed. The figures are HSE06's, mostly for Si, Ge and GaN, and no gate oxide or silicon nitride was checked.", "levels": "Passed in HSE06 and DD-r²SCAN, and missed in the other two. 55 of 57 were found, and missed by 0.13 eV on average (10% of the gap), and by up to 0.67. DD-r²SCAN's missed by 0.13, HISS's by 0.18 and r²SCAN's by 0.28. Differences within a host missed by 0.14 eV, which is 90% of their mean size, though those over 0.2 eV had the right sign in 93% of pairs. The only three in oxides (Ga₂O₃ and ZnO) were all about 0.4 eV too shallow (34 to 71% of their depth). HSE06's gaps of GaN and AlN are 8% too narrow, and the other hybrids' 5 to 16% too wide. Oxides' gaps may be further off.", "relaxation_energies": "Missed. 20 were too large by 0.17 eV on average (53% of the measured mean), as an offset and not a factor, and the other hybrids' were larger still. In GaN about 0.07 eV of that comes from how the measured ones are defined. Changes within a host were good to 28%, and those over 0.1 eV had the right sign in 96% of pairs. Ten phonon energies were 37% too low, largely as they leave out the ions beyond the cell.", "light": "Missed. All 16 energies were too low, by 0.45 eV on average (17%; DD-r²SCAN's missed by 12% and HISS's by 11%) and by up to 1.3 in ZnO, though changes over 0.2 eV within a host all had the right sign. Ten widths in GaN were within 11% on average, but their order was unreliable.", "cross_sections": "Missed badly. 30 of 44 got a value. The 16 that release under three times their relaxation energy were off by a median factor of 10, and by up to 10⁵. The other 14 were off by a median factor of about 6,000, and by up to 10¹⁰ or more, nearly all too low, as were all 7 at attractive centres.", "barriers": "Missed. The cross-sections' own had a value for only 11, which missed by 0.02 eV on average, or as much as their size. Of the 16 classical barriers on the curves, 8 were under 0.1 eV, and the rest were 0.12 to 2.3 eV. So a high barrier or a small cross-section here doesn't show that the real capture is slow."}, "known_error": "A random sample, of 69 levels of 25 defects, was repeated in HSE06 in a cell about twice as large, at one k-point. In gaps over 2 eV the levels moved by 0.3% of the gap on average, the relaxation energies by 1.5% of their mean and the barriers by 5% of theirs. In narrower gaps those were 1.3%, 7% and 27%, the last mostly in a few cases. Cross-sections typically moved under twofold, but at worst by over 10⁵ (in Ge). By the later, fuller set of those repeats, about one in nine distances between the minima, and one in seven Huang–Rhys factors, moved by 10% or more. Searching 26 crossings in all coordinates changed their barriers by about 20% of their mean, and lowered 5 by over 0.1 eV. In a small cell, VASP's HSE06 repeated 172 sums of the two relaxation energies to 0.3% of their mean in the wider gaps, and to 0.5% in the narrower. In one more it ended in another electronic state, and was 55% higher. A barrier that rests on an extended curve is rough. Searching 61 defects again, with three times the random moves, found a lower state at 7 of their 183 stable charges (4%).", "definitions": "Q is the mass-weighted distance along the straight line from the higher charge's minimum (x = 0) to the lower's (x = 1). A charge's relaxation energy is its energy at the other's structure above its own minimum. Its phonon energy is from the cell's curvature along Q about that minimum, and its Huang–Rhys factor counts the phonons in its relaxation. A barrier on the curves is the least classical energy at which the two states meet, with the carrier at its band's edge. Tunnelling or a crossing off the line can make a real activation energy far lower, and a repulsive centre's field adds to it. Marcus's is (released − λ)²/4λ, for the mean relaxation energy λ, where the two are within twofold. A capture is inverted if it releases more than the final charge's relaxation energy. Light's energies are vertical ones, between the level and that band's edge. They're given where they lie in the gap and both charges keep the carrier on the defect, and don't show that it glows. A width is at half height, for a Gaussian. It takes one vibration along the line for all those in the cell, and so is narrower than they would give wherever soft and stiff ones both take part. A cross-section is for direct capture by many phonons alone, into one final structure, and is the coefficient over √(3kT/m), with the density-of-states mass. It leaves out capture through excited or hydrogen-like states, other vibrations, Auger capture and light, so a real one can be far larger. The carrier is taken to be in its band, though many oxides trap holes by themselves. A host's atom between the sites, with an empty site beside it, has sometimes just swung aside by about 1 Å, with its bonds whole. A small v is a vacancy.", "notes_with_values_in_HSE06_unless_they_name_another_method": ["Some of these results are doubtful; see the notes after them."], "band_gap_eV": {"HSE06": 8.11, "DD-r²SCAN": 10.15, "HISS": 9.45, "r²SCAN": 7.15}, "level_above_valence_band_eV": {"HSE06": 1.19, "DD-r²SCAN": 2.09, "HISS": 1.51, "r²SCAN": 0.85}, "distance_between_the_minima_u½Å": {"HSE06": 1.27, "DD-r²SCAN": 1.31, "HISS": 1.3, "r²SCAN": 1.24}, "longest_move_of_an_atom_Å": {"HSE06": 0.12, "DD-r²SCAN": 0.12, "HISS": 0.12, "r²SCAN": 0.11}, "part_of_each_relaxation_energy_from_ions_beyond_the_cell_eV": 0.39, "states": [{"charge": 2, "net_spin_μB": 2, "structure_in_HSE06": "One Cu lies between the sites, with 6 O at 1.87 to 1.92 Å and 2 Al at 2.27 to 2.30 Å. One Ca lies on a 6-fold site of Al, with 6 O at 2.05 to 2.33 Å. Those two atoms are 3.88 Å apart.", "relaxation_energy_eV": {"HSE06": 1.17, "DD-r²SCAN": 1.31, "HISS": 1.27, "r²SCAN": 1.03}, "phonon_energy_meV": {"HSE06": 65, "DD-r²SCAN": 69, "HISS": 67, "r²SCAN": 63}, "Huang_Rhys_factor": {"HSE06": 16.0, "DD-r²SCAN": 17.0, "HISS": 17.0, "r²SCAN": 14.0}}, {"charge": 1, "net_spin_μB": 1, "structure_in_HSE06": "One Cu lies between the sites, with 6 O at 1.86 to 2.03 Å and 2 Al at 2.23 to 2.27 Å. One Ca lies on a 6-fold site of Al, with 6 O at 2.06 to 2.31 Å. Those two atoms are 3.86 Å apart.", "relaxation_energy_eV": {"HSE06": 1.29, "DD-r²SCAN": 1.42, "HISS": 1.39, "r²SCAN": 1.2}, "phonon_energy_meV": {"HSE06": 68, "DD-r²SCAN": 71, "HISS": 70, "r²SCAN": 66}, "Huang_Rhys_factor": {"HSE06": 17.0, "DD-r²SCAN": 18.0, "HISS": 18.0, "r²SCAN": 16.0}}], "electron_capture": {"reaction": "Ca_Al–Cu_i(+2) + e⁻ → Ca_Al–Cu_i(+1)", "centre": "attractive", "energy_released_eV": {"HSE06": 6.93, "DD-r²SCAN": 8.06, "HISS": 7.93, "r²SCAN": 6.3}, "barrier_rests_on_an_extended_curve_in": "HSE06, DD-r²SCAN, HISS and r²SCAN", "barrier_on_the_curves_eV": {"HSE06": "over 2.5", "DD-r²SCAN": "over 2.5", "HISS": "over 2.5", "r²SCAN": "over 2.5"}, "Marcus's_barrier_eV": {"HSE06": "over 2.5", "DD-r²SCAN": "over 2.5", "HISS": "over 2.5", "r²SCAN": "over 2.5"}, "emitted_light_eV": {"HSE06": 5.64, "DD-r²SCAN": 6.64, "HISS": 6.54, "r²SCAN": 5.09}, "its_width_at_0_K_eV": {"HSE06": 0.77, "DD-r²SCAN": 0.81, "HISS": 0.8, "r²SCAN": 0.75}, "absorbed_light_that_frees_the_carrier_eV": {"HSE06": 8.1, "DD-r²SCAN": 9.37, "HISS": 9.2}, "doubts_on_the_cross_section": "In HSE06 the capture releases over three times its relaxation energy, where one vibration gives far too little, and other routes usually take over. An attractive centre often captures much faster through its hydrogen-like states.", "direct_multiphonon_cross_section_at_300_K_cm²": {"HSE06": "under 1e-24", "DD-r²SCAN": "under 1e-24", "HISS": "under 1e-24", "r²SCAN": "under 1e-24"}, "in_HSE06": {"coupling_eV_per_u½Å": 0.021, "coupling_taken_at": "Ca_Al–Cu_i(+1)", "Sommerfeld_factor_at_300_K": 20.0}}, "hole_capture": {"reaction": "Ca_Al–Cu_i(+1) + h⁺ → Ca_Al–Cu_i(+2)", "centre": "repulsive", "energy_released_eV": {"HSE06": 1.19, "DD-r²SCAN": 2.09, "HISS": 1.51, "r²SCAN": 0.85}, "barrier_on_the_curves_eV": {"HSE06": 0.0, "HISS": 0.01, "r²SCAN": 0.01}, "Marcus's_barrier_eV": {"HSE06": 0.0, "DD-r²SCAN": 0.1, "HISS": 0.01, "r²SCAN": 0.02}, "emitted_light_eV": {"DD-r²SCAN": 0.78, "HISS": 0.24}, "absorbed_light_that_frees_the_carrier_eV": {"HSE06": 2.47, "DD-r²SCAN": 3.51, "HISS": 2.9, "r²SCAN": 2.06}, "doubts_on_the_cross_section": "The coupling along the line is very weak, as it is where symmetry forbids it, so other vibrations, or a band just past the edge, may carry the capture.", "direct_multiphonon_cross_section_at_300_K_cm²": {"HSE06": 5.3e-21, "DD-r²SCAN": 5.5e-22, "HISS": 4.3e-21, "r²SCAN": 4.4e-21}, "its_range_among_the_hybrids_in_decades": 1.0, "in_HSE06": {"coupling_eV_per_u½Å": 0.001, "coupling_taken_at": "Ca_Al–Cu_i(+2)", "Sommerfeld_factor_at_300_K": 0.0013, "coefficient_at_300_K_cm³_per_s": 4.2e-14, "cross_section_cm²": {"150 K": 7.4e-22, "450 K": 1.2e-20}, "its_activation_energy_near_300_K_eV": 0.06}}, "agreement_between_methods": {"the_level_lies": {"in the gap's lower half": "HSE06, DD-r²SCAN, HISS and r²SCAN"}, "the_lower_barrier_on_the_curves_is": {"the hole's": "HSE06, DD-r²SCAN, HISS and r²SCAN"}, "the_electron's_capture_is": {"inverted": "HSE06, DD-r²SCAN, HISS and r²SCAN"}, "the_hole's_capture_is": {"inverted": "HSE06, DD-r²SCAN and HISS", "not inverted": "r²SCAN"}, "range_of_λ_among_the_hybrids_as_percent_of_its_mean": 10}, "atoms_in_HSE06": {"orbital_that_takes_the_carrier": "By Löwdin's projections at x = 0.5 and one k-point, which can make like atoms differ, it has 46% on Cu1 (mostly d), 12% on O5 (mostly p), 12% on O3 (mostly p), 11% on O2 (mostly p) and 10% on O6 (mostly p), and 1% on the half of the atoms that is furthest from the defect.", "bonds_and_near_distances_that_change_most_Å_from_+2_to_+1": ["O6–Al5 2.145 → 2.012", "Al4–O3 2.131 → 1.999", "O2–Al3 2.112 → 1.985", "Al2–O5 2.105 → 1.984", "O5–Cu1 1.921 → 2.035", "O3–Cu1 1.919 → 2.033"], "columns": "atom | place at x = 0, in Å from the defect's middle | move to x = 1, in Å | moments at x = 0 and 1, in μB | Bader charges likewise", "nearest_atoms": ["Cu1 | -1.20 0.70 1.35 | -0.01 0.00 0.00 | 1.02 0.70 | 1.36 1.10", "Ca1 | 1.20 -0.70 -1.35 | -0.01 0.01 0.02 | 0.01 0.00 | 1.54 1.54", "O1 | 0.34 0.70 0.30 | 0.00 -0.01 0.02 | 0.17 0.10 | -1.48 -1.55", "O2 | -0.44 -0.68 2.44 | 0.01 -0.08 0.05 | 0.15 0.03 | -1.54 -1.65", "O3 | -2.03 -0.64 0.26 | -0.08 -0.06 -0.07 | 0.14 0.02 | -1.55 -1.66", "O4 | -2.78 0.73 2.44 | -0.01 0.02 -0.01 | 0.12 0.07 | -1.56 -1.61", "O5 | -0.38 2.06 2.44 | 0.07 0.07 0.06 | 0.15 0.02 | -1.55 -1.66", "O6 | -1.96 2.09 0.26 | -0.01 0.08 -0.06 | 0.14 0.03 | -1.56 -1.65", "O7 | 2.07 -2.46 -1.96 | -0.01 0.01 0.00 | 0.00 0.00 | -1.67 -1.67", "O8 | 2.27 0.97 -1.96 | 0.00 0.00 0.00 | 0.00 0.00 | -1.67 -1.67", "O9 | -0.74 -0.51 -2.09 | -0.01 -0.01 0.01 | 0.00 0.00 | -1.68 -1.68", "Al1 | -1.19 0.69 3.62 | 0.03 0.00 -0.04 | 0.00 0.00 | 2.58 2.58", "O10 | 0.47 -2.00 0.37 | -0.01 -0.01 0.00 | 0.00 0.00 | -1.69 -1.69", "O11 | 2.73 -0.62 0.35 | -0.01 0.00 0.01 | 0.00 0.00 | -1.69 -1.69", "Al2 | 1.24 2.07 3.78 | -0.02 0.02 -0.01 | 0.00 0.00 | 2.59 2.59", "Al3 | -1.21 -2.10 3.79 | 0.03 0.03 -0.03 | 0.01 0.00 | 2.59 2.59", "Al4 | -3.65 -0.67 -1.12 | 0.03 -0.01 0.01 | 0.01 0.00 | 2.59 2.59", "Al5 | -1.15 3.51 -1.13 | -0.02 -0.03 0.03 | 0.00 0.00 | 2.59 2.59"]}, "curves_in_HSE06": {"columns": "x | Q in u½Å | the cell's energy in eV above its own minimum, of Ca_Al–Cu_i(+2) | of Ca_Al–Cu_i(+1). Brackets mark a point that the curve leaves out, as one charge's electrons are changing their state there or before it, and a dash one that wasn't obtained.", "points": ["-1.69 | -2.14 | 2.618 | –", "-1.26 | -1.60 | 1.414 | –", "-0.84 | -1.07 | 0.611 | –", "-0.42 | -0.53 | 0.147 | (1.758)", "0.00 | 0.00 | 0.000 | 0.893", "0.25 | 0.32 | 0.051 | 0.501", "0.50 | 0.64 | 0.200 | 0.222", "0.75 | 0.95 | 0.444 | 0.055", "1.00 | 1.27 | 0.778 | 0.000", "1.40 | 1.78 | 1.475 | 0.140", "1.82 | 2.31 | (2.016) | 0.603", "2.25 | 2.85 | – | 1.407", "2.68 | 3.41 | – | 2.611"]}, "host_crystal": {"primitive_cell_Å": ["-4.7596 0.0000 0.0000", "2.3798 -4.1219 0.0000", "-2.3798 1.3740 4.3321"], "supercell_matrix": [[-2, -3, -1], [0, 2, -1], [3, 0, -1]], "nearest_image_Å": 12.7, "means_over_directions_in_r²SCAN": {"optical_permittivity": 3.1, "static_permittivity": 10.1, "mean_longitudinal_optical_phonon_meV": 108}, "masses_of_one_band_and_valley_in_HSE06": {"electron": {"density_of_states": 0.38, "harmonic_mean": 0.38}, "hole": {"density_of_states": 2.1, "harmonic_mean": 0.9}}}, "notes_on_the_results": {"notes_with_values_in_HSE06_unless_they_name_another_method": ["This Ca_Al–Cu_i(+1) lies 0.07 eV above the lowest that was found at that charge, which is no longer the defect as it's named. The level between the two charges' lowest states is at 1.12 eV from the valence band's edge."]}, "run_times": ["HSE06 relaxation and search for lower electronic states in our DFT code, 3 runs (191 atoms): 28 to 36 s each on one H100.", "HSE06 in our DFT code: both charges' relaxations, the points of both curves, and the searches for lower electronic states (191 atoms): 205 s on one H100.", "HSE06 relaxation of the perfect supercell, and band edges in the primitive cell, in our DFT code (190 atoms): 22 s on one H200.", "HSE06 electron–phonon couplings with the band edges in our DFT code (191 atoms): 144 s on one H100.", "DD-r²SCAN in our DFT code: both charges' relaxations, the points of both curves, and the searches for lower electronic states (191 atoms): 272 s on one H100.", "DD-r²SCAN relaxation of the perfect supercell, and band edges in the primitive cell, in our DFT code (190 atoms): 14 s on one H200.", "HISS in our DFT code: both charges' relaxations, the points of both curves, and the searches for lower electronic states (191 atoms): 236 s on one H100.", "HISS relaxation of the perfect supercell, and band edges in the primitive cell, in our DFT code (190 atoms): 28 s on one H200.", "r²SCAN in our DFT code: both charges' relaxations, the points of both curves, and the searches for lower electronic states (191 atoms): 742 s on 32 vCPUs (Intel Xeon 6975P-C).", "r²SCAN relaxation of the perfect supercell, and band edges in the primitive cell, in our DFT code (190 atoms): 12 s on 32 vCPUs (AMD EPYC)."]}